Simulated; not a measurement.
{"formula": "Rb2ZnBr4", "space_group": "Pnma", "property": "spin–orbit splittings at the band edges", "method": {"name": "r²SCAN with spin–orbit coupling", "program": "dft", "known_error": "In our tests on 11 semiconductors with no atom heavier than tellurium, r²SCAN's split-off energies were typically 5% under the measured ones (in Carrier and Wei, arXiv:cond-mat/0403409), while its gaps are usually too narrow, and its spin splittings have had only one test against measurement (Sakano et al., arXiv:1205.3005)."}, "notes": ["The bands, and so the gap, were made self-consistent with spin–orbit coupling, with no atom moved.", "The crystal has an inversion, which with time reversal keeps every level twofold, so no band's spins are split.", "The remaining notes are on the crystal's structure and ground state.", "The gap of a halide in r²SCAN+rVV10 is typically 25 to 35% too narrow, by our tests."], "values": {"r²SCAN_gap_without_the_coupling_eV": 4.38, "r²SCAN_gap_with_the_coupling_eV": 4.29, "valence_top_at": "Γ", "conduction_bottom_at": "Γ", "valence_spin_splitting_meV": 0, "valence_spin_splitting_coefficient_α_eV_Å": 0, "conduction_spin_splitting_meV": 0, "conduction_spin_splitting_coefficient_α_eV_Å": 0}, "structure": {"cell": {"a": 9.661, "b": 7.488, "c": 13.178}, "sites": [["Rb", "4c", 0.0207, 0.25, 0.1707], ["Rb", "4c", 0.3778, 0.25, 0.9163], ["Zn", "4c", 0.2741, 0.25, 0.5763], ["Br", "4c", 0.0205, 0.25, 0.9082], ["Br", "4c", 0.1849, 0.25, 0.4055], ["Br", "8d", 0.1746, 0.5079, 0.6548]], "relaxed_in": "r²SCAN+rVV10", "starting_structure": "a calculated one from the Materials Project"}, "ground_state": {"method": "r²SCAN+rVV10", "program": "dft", "energy_above_hull_meV_per_atom": 0, "magnetic_order": "none"}, "notes_on_the_results": {"notes": ["Without the coupling, neither edge is a threefold level that lies clear of the other bands, so no split-off energy is given."]}, "run_times": {"this_property": ["r²SCAN single point (28 atoms, 12 k-points): 14 s on 4 vCPUs (Intel Xeon).", "r²SCAN single point (28 atoms, 54 k-points): 18 s on 16 vCPUs (Intel Xeon).", "r²SCAN single point with band energies (28 atoms, 12 k-points, bands at 47 k-points): 29 s on 16 vCPUs (Intel Xeon).", "r²SCAN single point with band energies (28 atoms, 12 k-points, bands at 4 k-points): 19 s on 4 vCPUs (Intel Xeon).", "r²SCAN+SOC single point with band energies (28 atoms, 12 k-points, with a search for the band edges over many further k-points): 43 s on 16 vCPUs (Intel Xeon).", "Together these used 26 vCPU-minutes."]}}